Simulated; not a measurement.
{"formula": "TlAgTe", "space_group": "Pnma", "property": "point defect", "of": {"defect": "Te on Tl's site"}, "method": {"name": "DD-RSH-CAM supercell at one k-point, with the atoms held where r²SCAN+rVV10 left them after a search in PBEsol, and corrected for its size", "program": "VASP 6.6.1, with our DFT code for the band gap and the permittivities, our DFT code for the step to the valence-band top, and pydefect 0.10.1 for the correction", "known_error": "This sort of defect wasn't checked systematically, but donors' levels deeper than 0.1 eV were 0.4 eV from measured ones on average, and anion vacancies' 0.2 eV. Any check of this hybrid's levels against measurement, here or in the notes, used r²SCAN's step from the supercell's highest filled level to the valence-band top. None was repeated with the hybrid's own step, which is used here. That step is calculated in our DFT code, and is taken to be the same in VASP. At its one k-point the perfect supercell has relaxed to a structure that differs by 0.09 Å (root mean square) from the crystal's own cell. The band edges are that cell's, and the supercell's may differ, so the levels' places in the gap are less sure."}, "notes": ["Charges from +3 to −1 were calculated, in a supercell of 48 atoms whose images lie 11.7 Å apart. There, at one mean-value k-point, away from Γ, VASP relaxed 18 defect structures with PBEsol, and then, with r²SCAN+rVV10, the best at each charge that the defect held. A relaxation stops, often at its first step in the second functional, once it is predicted to gain under 4 meV more in the first or 8 meV in the second, and that gain is counted. One that runs out of steps may have up to 50 meV left. The size correction (after Kumagai and Oba) uses a static permittivity of 30 to 44 by axis.", "Only the nearest neighbours are listed, so longer bonds may be left out.", "The remaining notes are on the crystal's structure and ground state.", "r²SCAN+rVV10 puts Cu's and Ag's filled d levels too high, so such a compound's gap is typically 0.6 to 1.1 eV too narrow, and can close.", "With spin–orbit coupling a gap in r²SCAN+rVV10 is usually too narrow, so it needn't be nearer the real one than the gap without."], "structure": {"cell": {"a": 8.696, "b": 4.885, "c": 7.823}, "sites": [["Tl", "4c", 0.0144, 0.25, 0.1761], ["Ag", "4c", 0.335, 0.25, 0.916], ["Te", "4c", 0.1842, 0.25, 0.6013]], "relaxed_in": "r²SCAN+rVV10", "starting_structure": "a measured one from the Crystallography Open Database"}, "values": {"host_band_gap_eV": 1.07, "stable_charges": [1, -1], "further_charges_may_be_stable": true, "transition_levels": [{"charges": "+1/-1", "above_valence_band_eV": 0.22, "below_conduction_band_eV": 0.85}]}, "ground_state": {"method": "r²SCAN+rVV10", "program": "our DFT code", "energy_above_hull_meV_per_atom": 0, "magnetic_order": "none"}, "notes_on_the_results": {"notes": ["VASP then ran DD-RSH-CAM on three of the defect's structures and on the perfect cell, with the atoms held. Those are the states that were stable in r²SCAN or might become so, and the hybrid hasn't tested any other charge. The valence-band top is the perfect cell's highest level, moved by DD-RSH-CAM's own step from its k-point to the true top, and the gap of 1.1 eV is DD-RSH-CAM's by our DFT code. These values leave out spin–orbit coupling, which narrows the ground state's gap by 0.25 eV. The step from the perfect cell's highest filled level to the valence-band top is 0.29 eV, by two DD-RSH-CAM runs in our DFT code on r²SCAN+rVV10's structures: the perfect supercell at its one k-point, and the crystal's own cell on a k-mesh. Having only one k-point shifts that level, usually downwards through the exact exchange, and counting the step from it cancels that error. DD-RSH-CAM's share of exact exchange falls from 100% at short range to 6% at long range, which is the inverse of the crystal's electronic permittivity, and is half way between at 0.4 Å.", "As the Fermi level rises through the gap, the defect's charge goes from +1 to −1. (+1/−1) lies 0.22 eV above the valence-band top and 0.85 eV below the conduction-band bottom. It takes more than one electron at once, but there the charge 0 lies 0.03 eV higher, so near that a negative U isn't shown.", "Counting from the valence-band top, the study from r²SCAN+rVV10's energies, in HSE06's gap of 1.1 eV, has (+1/−1) at 0.22 eV. That puts (+1/−1) 0.87 eV below HSE06's conduction-band bottom.", "At a charge of +1, it has 3 Te at 2.94 to 3.40 Å, 3 Ag at 3.12 to 3.34 Å and 1 Tl at 3.32 Å, where Tl had 6 Ag at 3.35 to 3.96 Å, 6 Te at 3.46 to 3.64 Å and 2 Tl at 3.69 Å (of which 1 Tl is now 4.13 Å away, 3 Ag are now 3.77 to 4.69 Å away and 3 Te are now 4.07 to 4.39 Å away), and lies 0.9 Å off the site. At a charge of −1, it has 1 Te at 2.80 Å, 5 Ag at 2.85 to 3.90 Å and 2 Tl at 3.25 to 3.65 Å, where Tl had 6 Ag at 3.35 to 3.96 Å, 6 Te at 3.46 to 3.64 Å and 2 Tl at 3.69 Å (of which 1 Ag is now 4.55 Å away and 5 Te are now 3.77 to 4.88 Å away), and lies 1.3 Å off the site, and one Ag atom has moved 1.3 Å towards the defect's site."]}, "run_times": {"this_property": ["Our DFT code, r²SCAN DFPT permittivity and Born charges with their ground state (12 atoms, 72 k-points, 270-point k-mesh for the density and further k-points of its own for the field's response): 2.7 min on 16 vCPUs (AMD EPYC).", "Our DFT code, RPA@r²SCAN dielectric matrix at one q-point with its ground state (12 atoms, 2 k-points, 1,386 empty bands, 150 eV screening cutoff): 65 s on 16 vCPUs (Intel Xeon).", "Our DFT code, DD-RSH-CAM single point, 2 runs (12 atoms, 54 k-points): 2.5 to 3.1 min each on 16 vCPUs (Intel Xeon).", "Our DFT code, DD-RSH-CAM's screened stand-in single point with band energies (12 atoms, 54 k-points, bands at 9 k-points): 3.6 min on 16 vCPUs (AMD EPYC).", "Our DFT code, r²SCAN single point, 2 runs (12 atoms): 9 s (45 k-points) and 13 s (128 k-points) on 4 vCPUs (Intel Xeon 6975P-C).", "Our DFT code, r²SCAN single point with band energies, 5 runs (12 atoms, 72 k-points): from 12 s (bands at 10 k-points) to 38 s (bands at 87 k-points) on 4 vCPUs, summing to 1.9 min.", "Our DFT code, HSE06 single point with band energies (12 atoms, 54 k-points, bands at 8 k-points): 5.2 min on 16 vCPUs (AMD EPYC).", "Our DFT code, HSE06 single point (12 atoms, 54 k-points): 2.1 min on 16 vCPUs (AMD EPYC).", "Our DFT code, r²SCAN single point with band energies (12 atoms, 72 k-points, bands at 4 k-points): 17 s on 4 vCPUs (AMD EPYC).", "Our DFT code, r²SCAN DFPT Γ-point phonons, permittivity and Born charges with their ground state (12 atoms, 72 k-points, 270-point k-mesh for the density and further k-points of its own for the field's response): 3.3 min on 16 vCPUs (AMD EPYC).", "pydefect, finite-size charge corrections, 19 runs: 2 to 3 s each on 4 vCPUs, summing to 45 s.", "Our DFT code, DD-RSH-CAM single point of the perfect supercell for the step to the valence-band top (48 atoms, 1 k-point): 20 s on 16 vCPUs (Intel Xeon).", "Our DFT code, DD-RSH-CAM single point with band edges for the step to the valence-band top (12 atoms, 60 k-points): 19 s on 16 vCPUs (Intel Xeon).", "Its runs, timed or not, include those on the perfect crystal, and the semilocal search for the defect's structures."]}}